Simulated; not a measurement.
{"formula": "BiCuTeO6", "space_group": "P4_2nm", "property": "magnetic ground state among collinear orders", "method": {"name": "r²SCAN+U (U = 3 eV on Cu)", "program": "dft", "known_error": "It can choose the wrong order, or give one to a crystal that really has none, and on three antiferromagnets of divalent Cu in our tests, r²SCAN with a U made the strongest coupling 1.3 to 1.9 times the measured one. Its competing phases and elements may have used any of our builds. Put on one zero, their energies agreed within 0.13 meV per atom in nine of ten, but about one magnetic run in fifty ended in another state."}, "notes": ["The moments are spins alone, and a site's is that within a sphere whose radius is about 0.4 of its atom's shortest bond.", "A label such as O2 counts that element's sites, in the structure's order.", "The values with spin–orbit coupling rest on a further run, with no atom moved and the spins started along c. All the others leave it out."], "caution": "Some of these results are doubtful; see the notes after them.", "structure": {"cell": {"a": 4.757, "c": 9.827}, "sites": [["Bi", "2a", 0, 0, 0], ["Cu", "2a", 0, 0, 0.3251], ["Te", "2a", 0, 0, 0.6665], ["O", "4c", 0.1795, 0.1795, 0.5109], ["O", "4c", 0.1984, 0.1984, 0.8143], ["O", "4c", 0.2146, 0.2146, 0.1703]], "relaxed_in": "r²SCAN+U (U = 3 eV on Cu)", "starting_structure": "a calculated one from the Alexandria database"}, "values": {"magnetic_order": "antiferromagnetic", "kind_of_order_is_decided_in_this_method": true, "net_moment_μB_per_formula_unit": 0.0, "site_moments_μB": {"Cu": [0.74, -0.74], "O2": [0.04, -0.04]}, "with_spin_orbit": {"sizes_of_spin_moments_μB": {"Cu": 0.73}}, "without_it_on_the_same_k_points": {"sizes_of_spin_moments_μB": {"Cu": 0.74}}, "list_of_orders": [{"order": "the ground state's order (spins opposed in half of the Cu–Cu pairs at 4.76 Å and half at 5.95 Å)", "energy_meV_per_magnetic_atom": -12.1}, {"order": "spins opposed in none of the Cu–Cu pairs at 4.76 Å and all at 5.95 Å", "energy_meV_per_magnetic_atom": -6.2}, {"order": "spins opposed in none of the Cu–Cu pairs at 4.76 Å and half at 5.95 Å", "energy_meV_per_magnetic_atom": -3.9}, {"order": "spins opposed in all of the Cu–Cu pairs at 4.76 Å and half at 5.95 Å", "energy_meV_per_magnetic_atom": -0.5}, {"order": "parallel spins", "energy_meV_per_magnetic_atom": 0}]}, "ground_state": {"method": "r²SCAN+U", "program": "dft", "energy_above_hull_meV_per_atom": 101}, "notes_on_the_results": {"notes": ["By their coarse meshes of k-points, the list's energies can be several meV off.", "Spins are opposed in half of the Cu–Cu pairs at 4.76 Å and in half at 5.95 Å. The spins form (100) layers 2.4 Å apart, two up and two down.", "This is the lowest state found from eight collinear starts. The list's distances and energies, per Cu, are from rougher runs with fewer k-points, on the structure relaxed from parallel spins. With the full k-points, and relaxed only where that promised a gain, this state lies 8.3 meV per Cu below parallel spins. Relaxing this order promised next to no gain, so its structure is the one to which the parallel start relaxed. The list leaves out the state without moments, which lies at +408.", "The electrons with a U may settle in several states, and this is the lowest that a search found in this cell.", "The crystal comes out as a metal with its U, which suits insulators: a U favours moments, and an order of charges or orbitals that would open a gap can be missed."]}}